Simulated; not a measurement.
{"formula": "BaAs2S4", "space_group": "Cc", "property": "relaxed structure and formation energy", "method": {"name": "r²SCAN+rVV10", "program": "dft"}, "notes": ["A learned potential took the relaxation's first steps, and DFT finished it. No distortion of lower symmetry was looked for, except any that an order of spins or orbitals brings, so the crystal may be unstable against one.", "The hull is built from a list of measured and predicted phases of these elements, in the same method. Most of those were relaxed by a learned potential and then loosely by DFT, which in a few left the potential's cell as it was.", "A label such as As1 counts that element's sites, in the structure's order.", "The formation energy is relative to bcc Ba, grey As and orthorhombic S₈.", "The gap in r²SCAN+rVV10 is typically 20 to 30% too narrow, by our tests."], "values": {"formation_energy_eV_per_atom": -0.846, "energy_above_hull_meV_per_atom": 58, "cohesive_energy_eV_per_atom": 3.8, "band_gap_eV": 2.19, "gap_is_direct": false, "least_direct_gap_eV": 2.33, "density_g_per_cm3": 3.66, "volume_Å3_per_atom": 26.92, "magnetic_order": "none", "dimensions_of_bonding": 3, "is_polar": true, "nearest_neighbours_Å": {"As–S": 2.18, "Ba–S": 3.21}, "neighbours": {"Ba": "8 S at 3.21 to 3.32 Å", "As1 and As2": "3 S at 2.18 to 2.38 Å [AsS₃ trigonal pyramid]", "S1 and S3": "2 As at 2.31 to 2.38 Å (92 to 96° apart) and 2 Ba at 3.26 to 3.32 Å", "S2 and S4": "1 As at 2.18 to 2.19 Å and 2 Ba at 3.21 to 3.32 Å"}, "lowest_mixture_of_other_formulas": [{"formula": "Ba2As2S5", "space_group": "Pca2_1", "share_of_atoms": 0.643, "formation_energy_eV_per_atom": -1.307, "structure_is_from": "the Materials Project"}, {"formula": "As2S3", "space_group": "P2_1/c", "share_of_atoms": 0.357, "formation_energy_eV_per_atom": -0.172, "structure_is_from": "the Materials Project"}], "energy_above_that_mixture_meV_per_atom": 56}, "structure": {"cell": {"a": 9.706, "b": 8.267, "c": 10.197, "beta": 112.92}, "sites": [["Ba", "4a", 0, 0.1268, 0], ["As", "4a", 0.0673, 0.4529, 0.7644], ["As", "4a", 0.3355, 0.1572, 0.8819], ["S", "4a", 0.0908, 0.1808, 0.7211], ["S", "4a", 0.2044, 0.4471, 0.9933], ["S", "4a", 0.3328, 0.0936, 0.2663], ["S", "4a", 0.4635, 0.3152, 0.8005]], "relaxed_in": "r²SCAN+rVV10", "before_relaxation": {"source": "a calculated one from the Alexandria database", "space_group": "Cc", "cell": {"a": 9.866, "b": 8.39, "c": 10.453, "beta": 112.07}, "sites": [["Ba", "4a", 0, 0.1183, 0], ["As", "4a", 0.0655, 0.4489, 0.7686], ["As", "4a", 0.3333, 0.1575, 0.8809], ["S", "4a", 0.0905, 0.1763, 0.7264], ["S", "4a", 0.204, 0.4384, 0.9916], ["S", "4a", 0.3339, 0.0975, 0.273], ["S", "4a", 0.463, 0.3092, 0.7981]]}}, "notes_on_the_results": {"notes": ["Through its 8 S, Ba shares a face with 1 As, edges with 2 Ba and 1 As, and corners with 4 Ba and 7 As. Through its 3 S, As1 shares a face with 1 Ba, and corners with 3 Ba and 2 As (As–S–As 92 to 96°). Through its 3 S, As2 shares an edge with 1 Ba, and corners with 4 Ba and 2 As (As–S–As 92 to 96°).", "The crystal lies 58 meV per atom above another structure of this formula, one built by analogy with a form of BaSb₂S₄, in space group P2_1/c. That structure has a formation energy of −0.904 eV per atom and 24.8 Å³ per atom, and is listed with 56 atoms in its primitive cell. On its own mesh of k-points, that structure's gap is 1.6 eV in r²SCAN+rVV10.", "No moments survive from a start with parallel spins.", "The band gap is indirect, from Γ to the zone-boundary point k = (1, 0, 0). The least direct gap lies at Γ. Here k is in the reciprocal axes of the conventional cell."], "on_the_method": {"known_error": "On compounds with a large volume per atom in our tests, it missed measured formation enthalpies by 0.06 eV per atom and volumes by 1.7% on average. Its competing phases and elements may have used any of our builds. Put on one zero, their energies agreed within 0.13 meV per atom in nine of ten, but about one magnetic run in fifty ended in another state."}}, "run_times": {"relaxation_and_ground_state": ["The learned potential PET-MAD, first guess at the structure, which DFT may not use (14 atoms): 10 s on 4 vCPUs (Intel Xeon).", "r²SCAN+rVV10 single point (14 atoms, 30 k-points, spin-polarised): 26 s on 4 vCPUs (AMD EPYC).", "r²SCAN+rVV10 single point (14 atoms, 120 k-points): 11 s on 16 vCPUs (AMD EPYC).", "r²SCAN+rVV10 relaxation (14 atoms, 30 k-points, 9 steps): 17 s on 16 vCPUs (AMD EPYC).", "r²SCAN+rVV10 single point with band energies, 2 runs (14 atoms, 30 k-points): 11 s (bands at 35 k-points) and 15 s (bands at 72 k-points) on 16 vCPUs (AMD EPYC).", "r²SCAN+rVV10 single point with band energies (14 atoms, 30 k-points, bands at 15 k-points): 16 s on 4 vCPUs (AMD EPYC).", "Together these used 18 vCPU-minutes."]}}